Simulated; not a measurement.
{"formula": "CaBe2N2", "space_group": "I4/mcm", "property": "band gap under pressure", "method": {"name": "r²SCAN, from cells of slightly less and more volume with the shape and atoms relaxed, at 0 K", "program": "dft", "known_error": "In our tests of r²SCAN on nine mostly stiff crystals without moments, the gap's dE/d ln V was on average 1.0 eV from the measured one and its dE/dP 7 meV per GPa, though a soft crystal's error per GPa can be many times that."}, "notes": ["The remaining notes are on the crystal's structure and ground state.", "The gap in r²SCAN is typically 20 to 30% too narrow, by our tests."], "values": {"gap_slope_with_pressure_meV_per_GPa": 25.3, "gap_slope_with_log_volume_eV": -2.51, "least_direct_gap_slope_with_log_volume_eV": -2.87, "hydrostatic_bulk_modulus_GPa": 99.2}, "structure": {"cell": {"a": 5.534, "c": 6.843}, "sites": [["Ca", "4a", 0, 0, 0.25], ["Be", "8h", 0.1259, 0.6259, 0], ["N", "8h", 0.3305, 0.8305, 0]], "relaxed_in": "r²SCAN", "starting_structure": "a measured one from the Crystallography Open Database"}, "ground_state": {"method": "r²SCAN", "program": "dft", "energy_above_hull_meV_per_atom": 0, "band_gap_eV": 2.91, "magnetic_order": "none"}, "notes_on_the_results": {"notes": ["With 2% less and more volume (steps of 0.02 in ln V), and the shape and atoms relaxed, the pressure changes by +2.05 and −1.91 GPa, which is a bulk modulus of 99.2 GPa. Each 1% of volume changes a by 0.16% and c by 0.68%.", "The r²SCAN gap changes by +51 meV when squeezed and by −50 meV when stretched, so dE/d ln V is −2.51 eV and dE/dP is 25.3 meV per GPa.", "The least direct gap changes by +58 meV when squeezed and by −57 meV when stretched, so its dE/d ln V is −2.87 eV and its dE/dP is 29.0 meV per GPa."]}, "run_times": {"this_property": ["r²SCAN relaxation in a fixed cell, 5 runs (10 atoms, 7×7×7 k-mesh): from 6 s (1 step) to 15 s (4 steps) on 4 vCPUs (AMD EPYC), summing to 52 s.", "r²SCAN single point with band energies, 3 runs (10 atoms, 5×5×5 k-mesh, bands at 41 k-points): 6 to 7 s each on 4 vCPUs (AMD EPYC), summing to 19 s.", "Together these used 4.7 vCPU-minutes."]}}